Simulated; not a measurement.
{"formula": "NaSnBr3", "space_group": "Cmc2_1", "property": "band gap", "method": {"name": "HSE06, without phonons or spin–orbit coupling, but for the values that name the coupling", "program": "dft", "known_error": "In our tests on 31 oxides and halides of Zn, Cd, Ga, In, Ge, Sn or Sb, HSE06's gap was nearly always narrower than the measured one, by 0.55 eV on average."}, "notes": ["HSE06's band edges were sought on its k-mesh, at points where the ground state's bands lie at or near their edges, and where its own levels pointed to a narrower gap. So a place that symmetry doesn't fix is usually taken from those bands, and is only rough.", "The change that spin–orbit coupling makes to the gap is from HSE06 made self-consistent with it.", "If this is a halide perovskite, its gap with the coupling is far too narrow: in our tests by 0.5 eV with germanium, and in static cubic cells by 1.1 to 2.1 with tin and 1.5 with lead.", "Coordinates of k are in the reciprocal axes of the conventional cell."], "caution": "The crystal's structure or ground state is in some doubt; see the notes after the results.", "values": {"band_gap_eV": 3.01, "gap_type": "indirect", "valence_top_at": "near k = (0.2, 0, 0)", "conduction_bottom_at": "zone-boundary point k = (0, 1, 0)", "least_direct_gap_eV": 3.18, "least_direct_gap_at": "Γ", "band_gap_with_spin_orbit_eV": 2.89, "least_direct_gap_with_spin_orbit_eV": 3.05}, "structure": {"cell": {"a": 4.258, "b": 20.441, "c": 7.256}, "sites": [["Na", "4a", 0, 0.1593, 0], ["Sn", "4a", 0, 0.3528, 0.0038], ["Br", "4a", 0, 0.0739, 0.3354], ["Br", "4a", 0, 0.2488, 0.6587], ["Br", "4a", 0, 0.4162, 0.3319]], "relaxed_in": "r²SCAN+rVV10", "starting_structure": "a calculated one from the Alexandria database"}, "ground_state": {"method": "r²SCAN+rVV10", "program": "dft", "energy_above_hull_meV_per_atom": 51, "band_gap_eV": 2.58, "band_gap_with_spin_orbit_eV": 2.45, "magnetic_order": "none"}, "notes_on_the_results": {"notes": ["The remaining notes are on the crystal's structure and ground state.", "Another structure of this formula, one built by analogy in space group Pnma, lies 28 meV per atom below the crystal."]}, "run_times": {"this_property": ["HSE06 single point with band energies, 2 runs (10 atoms, 36 k-points): 12 s (bands at 5 k-points) and 23 s (bands at 3 k-points) on 16 vCPUs.", "HSE06+SOC single point with band energies (10 atoms, 36 k-points, bands at 3 k-points): 3.5 min on 16 vCPUs (Intel Xeon).", "Together these used 66 vCPU-minutes."]}}